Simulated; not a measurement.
{"formula": "Ca2Pd4InSi3", "space_group": "P-4m2", "property": "plasma frequency and Fermi velocity", "method": {"name": "r²SCAN", "program": "The DFT code and BoltzTraP2 26.3.1", "known_error": "In our tests on 28 metals, its plasma frequencies missed the measured ones by 13% in the median and were mostly too high, most of all in the magnets Fe and FeSn, at 1.7 and 2.6 times the measured."}, "notes": ["BoltzTraP2 interpolated the bands from 276 irreducible k-points. The sums over the Fermi surface are at 300 K, without spin–orbit coupling. The plasma frequency is Drude's, unscreened. All electrons are taken to have one mean free path λ, which isn't calculated. Correlations that make electrons heavier are left out."], "structure": {"cell": {"a": 4.229, "c": 10.363}, "sites": [["Ca", "2g", 0, 0.5, 0.2425], ["Pd", "1a", 0, 0, 0], ["Pd", "1b", 0.5, 0.5, 0], ["Pd", "2g", 0, 0.5, 0.6525], ["In", "1c", 0.5, 0.5, 0.5], ["Si", "1d", 0, 0, 0.5], ["Si", "2g", 0, 0.5, 0.8806]], "relaxed_in": "r²SCAN", "starting_structure": "a calculated one from the Alexandria database"}, "values": {"plasma_frequency_eV": 4.91, "rms_fermi_velocity_1e5_m_per_s": 6.02, "resistivity_times_mean_free_path_1e-16_ohm_m2": 13.0, "lowest_plasma_frequency_eV": 4.03, "highest_plasma_frequency_eV": 5.3, "resistivity_times_mean_free_path_along_best_axis_1e-16_ohm_m2": 10.7, "resistivity_times_mean_free_path_along_worst_axis_1e-16_ohm_m2": 23.0}, "ground_state": {"method": "r²SCAN", "program": "dft", "energy_above_hull_meV_per_atom": 60, "magnetic_order": "none"}, "notes_on_the_results": {"notes": ["The plasma frequency is 5.30 eV in the ab plane and 4.03 along c, with a root mean square of 4.91. On their own k-mesh, these sums have 0.47 states per eV and atom at the Fermi level.", "The resistivity times λ is 10.7 × 10⁻¹⁶ Ω m² in the ab plane and 23.0 along c, with a harmonic mean of 13.0."]}, "run_times": {"this_property": ["r²SCAN single point with band energies (10 atoms, 256 k-points, bands at 50 k-points): 43 s on 4 vCPUs (Intel Xeon).", "r²SCAN single point with band energies, 4 runs (10 atoms, 256 k-points): from 17 s (bands at 276 k-points) to 38 s (bands at 320 k-points) on 16 vCPUs (Intel Xeon), summing to 1.7 min.", "BoltzTraP2, band interpolation and Boltzmann transport, 3 runs (10 atoms, 8 bands): from 7 s (126 irreducible k-points) to 10 s (276 irreducible k-points) on 4 vCPUs (AMD EPYC), summing to 25 s.", "Together these used 32 vCPU-minutes."]}}